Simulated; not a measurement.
{"formula": "Hg3(SeO4)(TeO3)2", "space_group": "P2_1", "property": "Bader charges", "method": {"name": "r²SCAN+rVV10, with Bader's analysis of the density", "program": "our DFT code", "known_error": "In our tests on over 100 crystals, our DFT code's and VASP's mean charges of an element differed by 0.01 e in the median, and by about 0.3 e at most, in perchlorates, where our DFT code's match a calculation with all the electrons."}, "notes": ["Sites are numbered by element in the order of the structure's list, and are given only where an element's atoms differ by 0.05 e or more.", "A Bader charge is not an oxidation state: in a salt it's usually smaller, and in an alloy it also counts how the atoms share the space.", "Our own script averages the atoms' charges, and gives any maximum of the density on a bond between two like atoms of a non-metal or metalloid to those atoms.", "The values leave out spin–orbit coupling.", "The remaining notes are on the crystal's structure and ground state.", "The gap in r²SCAN+rVV10 is typically 20 to 30% too narrow, by our tests."], "values": {"mean_charges_e": {"Hg": 1.18, "Te": 2.41, "Se": 2.93, "O": -1.13}, "charges_of_unlike_sites_e": {"Hg1": 1.15, "Hg2": 1.2, "Hg3": 1.18}, "mean_basin_volumes_Å3": {"Hg": 18.5, "Te": 17.9, "Se": 8.2, "O": 14.0}}, "structure": {"cell": {"a": 8.344, "b": 5.428, "c": 11.231, "beta": 109.59}, "sites": [["Hg", "2a", 0.0081, -0.0049, 0.3709], ["Hg", "2a", 0.0113, 0.026, 0.8858], ["Hg", "2a", 0.3051, 1, 0.6989], ["Te", "2a", 0.2786, 0.4853, 0.4456], ["Te", "2a", 0.3041, 0.5286, 0.9465], ["Se", "2a", 0.3513, 1.0073, 0.2154], ["O", "2a", 0.086, 0.3758, 0.3123], ["O", "2a", 0.1209, 0.6634, 0.9868], ["O", "2a", 0.147, 0.6878, 0.5161], ["O", "2a", 0.1637, 0.3323, 0.8097], ["O", "2a", 0.2235, 0.8368, 0.2676], ["O", "2a", 0.2623, 0.1907, 0.5314], ["O", "2a", 0.243, 0.1867, 0.0978], ["O", "2a", 0.3217, 0.8235, 0.8638], ["O", "2a", 0.4689, 0.1809, 0.334], ["O", "2a", 0.4761, 0.8221, 0.1689]], "relaxed_in": "r²SCAN+rVV10", "starting_structure": "a calculated one from the Materials Project"}, "ground_state": {"method": "r²SCAN+rVV10", "program": "our DFT code", "energy_above_hull_meV_per_atom": 40, "magnetic_order": "none"}, "run_times": {"this_property": ["Our DFT code, r²SCAN+rVV10 single point with Bader charges (32 atoms, 96 k-points): 53 s on 16 vCPUs (AMD EPYC)."]}}